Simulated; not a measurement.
{"formula": "Ba3SrNb2O9", "space_group": "P6_3/mmc", "property": "Seebeck coefficient against doping and temperature", "of": {"carriers": "holes"}, "method": {"name": "Boltzmann equation at a constant relaxation time, on HSE06's bands with spin–orbit coupling, as our own script fitted them to its levels and r²SCAN's", "program": "The DFT code and BoltzTraP2 26.3.1", "known_error": "In our only tests with gaps over 1 eV in r²SCAN, on three oxides and TiCoSb, whose gaps reach 2.2 eV, it fell short of all 14 measured coefficients, typically by a third. Our checks add no k-points between the lines that a note describes, so a value can occasionally be off by several times what they show, above all where many bands cross near an edge, as in a supercell."}, "notes": ["Each mass is that of one parabolic band with as many holes and the same conductivity or Seebeck coefficient.", "While one sign of carrier conducts, the coefficient depends on how the relaxation time changes with energy, and not on its length. The second set of values has scattering in proportion to the density of states, which in doped crystals missed measurements by more, nearly always falling short, and sometimes had the wrong sign.", "Doping only moves the Fermi level in the static crystal's bands, which is crude at 10²¹ per cm³. Phonon drag and polarons are left out, and whether the crystal can be so doped or so heated isn't calculated.", "The remaining notes are on the crystal's structure and ground state.", "A real form can lie above another if it is made at high pressure or temperature. DFT can also misrank two forms, as r²SCAN puts rutile above anatase, and hcp Co above bcc.", "In a wide-gap oxide of Ti, V, Nb, Ta, Mo or W, the gap in r²SCAN is typically 0 to 15% below the measured edge of absorption, by our tests."], "caution": "Some of these results are doubtful; see the notes after them.", "values": {"net_doping_per_cm3": [1e+18, 1e+19, 1e+20, 1e+21], "seebeck_coefficient_microvolt_per_K": {"300 K": [642, 443, 246, 72], "600 K": [723, 524, 328, 148], "900 K": [780, 581, 384, 196]}, "seebeck_coefficient_with_scattering_by_density_of_states_microvolt_per_K": {"300 K": [614, 416, 222, 32], "600 K": [676, 477, 279, 85], "900 K": [722, 524, 326, 133]}, "seebeck_coefficient_by_axis_microvolt_per_K": {"a": {"300 K": [643, 445, 247, 70], "600 K": [721, 523, 326, 145], "900 K": [777, 578, 381, 193]}, "c": {"300 K": [null, null, null, null], "600 K": [null, null, null, null], "900 K": [null, null, null, null]}}, "conductivity_over_relaxation_time_1e18_per_ohm_m_s": {"300 K": [0.0093, 0.092, 0.91, 7.3], "600 K": [0.0073, 0.073, 0.71, 6.0], "900 K": [0.0056, 0.056, 0.55, 4.9]}, "conductivity_over_relaxation_time_by_axis_1e18_per_ohm_m_s": {"a": {"300 K": [0.014, 0.14, 1.3, 11], "600 K": [0.011, 0.11, 1.1, 8.8], "900 K": [0.0082, 0.082, 0.81, 7.1]}, "c": {"300 K": [null, null, null, null], "600 K": [null, null, null, null], "900 K": [null, null, null, null]}}, "fermi_level_below_the_valence_band_top_eV": {"300 K": [-0.13, -0.07, -0.01, 0.1], "600 K": [-0.32, -0.2, -0.08, 0.07], "900 K": [-0.54, -0.36, -0.18, 0.02]}, "conductivity_mass_in_electron_masses": {"300 K": [3.0, 3.0, 3.1, 3.8], "600 K": [3.9, 3.9, 3.9, 4.7], "900 K": [5.0, 5.0, 5.1, 5.7]}, "seebeck_mass_in_electron_masses": {"300 K": [3.2, 3.1, 3.1, 2.5], "600 K": [3.0, 3.0, 2.9, 3.0], "900 K": [3.1, 3.1, 3.1, 3.1]}, "highest_power_factor_over_relaxation_time_1e10_W_per_m_K2_s": {"300 K": 6.4, "600 K": 13, "900 K": 19}, "doping_at_that_power_factor_per_cm3": {"300 K": 2e+20, "600 K": 9e+20, "900 K": 1e+21}, "seebeck_coefficient_at_that_power_factor_microvolt_per_K": {"300 K": 173, "600 K": 158, "900 K": 196}, "gap_of_these_bands_eV": 4.96}, "structure": {"cell": {"a": 6.022, "c": 15.871}, "sites": [["Ba", "2b", 0, 0, 0.25], ["Ba", "4f", "1/3", "2/3", 0.1257], ["Sr", "2a", 0, 0, 0], ["Nb", "4f", "1/3", "2/3", 0.6559], ["O", "6h", 0.5167, 0.0334, 0.25], ["O", "12k", 0.1728, 0.3456, 0.6026]], "relaxed_in": "r²SCAN", "starting_structure": "a calculated one from the Materials Project"}, "ground_state": {"method": "r²SCAN", "program": "dft", "energy_above_hull_meV_per_atom": 13, "magnetic_order": "none"}, "notes_on_the_results": {"notes": ["The bands are r²SCAN's, corrected by a fit to HSE06's own levels at 29 k-points. Near the edges the fit misses a point that is left out of it by about 2 meV, on average.", "The bands have a gap of 4.96 eV, against a gap of 3.93 eV in r²SCAN with spin–orbit coupling.", "The sums count the calculated bands' states within 1.2 eV of the band edges, with BoltzTraP2's limit on the Fermi function's argument (fd._FD_XMAX) set to 60. For the second set, our script finds the mean squared velocity at each energy in bins of 0.005 meV, on up to eight randomly shifted k-meshes.", "BoltzTraP2 interpolated the bands from 84 k-points that symmetry leaves distinct, and misses further points near the edges by about 2 meV. The crystal's lattice planes lie up to 15.9 Å apart, so each k-point near a band edge was put on a line of 12 across the zone, at right angles to those planes. As a check, the sums were repeated with lines of half as many, and with a Fourier series that is smoother from one line to the next, each time with other random shifts. That changes the given tables of Seebeck coefficients and conductivities by 2% or less, with a coefficient's size taken as at least 86 μV/K and at most 500. Any that it changes by over 5%, or doesn't give, is null, as is an axis's coefficient wherever its conductivity is. So is any mass or power factor that rests on one, or itself changes by over 10%, or whose best doping isn't settled.", "The values without an axis are for grains of all orientations side by side. It can conduct under 5% as well along c as it does at best, so the coefficient there is of little use.", "The highest power factor is sought among the dopings of 10¹⁷ to 10²¹ per cm³ that give the coefficient the carriers' own sign, and leave the Fermi level within 0.5 eV of the gap. At 900 K it is still rising at one of those limits.", "The remaining notes are on the crystal's structure and ground state.", "The crystal lies 13 meV per atom above another structure of this formula, a measured one (COD 2020161) in space group P6_3/m."]}, "run_times": {"this_property": ["r²SCAN+SOC single point with band energies, 3 runs (30 atoms, 32 k-points): from 23 s (bands at 6 k-points) to 56 s (bands at 14 k-points) on 16 vCPUs (Intel Xeon), summing to 2.1 min.", "Gaussian-process model of a hybrid's correction to the bands, 3 runs: 1 to 2 s each on 4 vCPUs (AMD EPYC), summing to 4 s.", "HSE06+SOC single point with band energies, 4 runs (30 atoms, 18 k-points, light settings): from 3.6 min to 4.5 min (both of those: bands at 6 k-points) on 16 vCPUs, summing to 16 min.", "r²SCAN+SOC single point with band energies, 2 runs (30 atoms, 32 k-points, bands at 32 k-points): 52 to 57 s each on 16 vCPUs (Intel Xeon).", "BoltzTraP2, band interpolation and Boltzmann transport, 3 runs (30 atoms, 32 bands): from 23 s (48 irreducible k-points) to 27 s (84 irreducible k-points) on 4 vCPUs (AMD EPYC), summing to 73 s.", "Together these used 5.5 vCPU-hours."]}}